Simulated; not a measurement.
{"formula": "CoB", "space_group": "Pnma", "property": "dilute substitutional solute", "of": {"solute": "Cu"}, "method": {"name": "r²SCAN supercell, relaxed in a fixed cell and corrected for its strain", "program": "dft", "known_error": "In pure non-magnetic metals, plain r²SCAN missed 22 measured heats of solution by 0.13 eV on average and up to 0.5, 32 changes of volume by 0.6 Å³ and up to 3.8, with transition metals' the worst, and 18 bindings with a vacancy by 0.07 eV and up to 0.2, and all three heats at saturation were 0.3 to 0.7 eV too high; no compound was checked."}, "notes": ["One atom of Cu took the place of one of Co or B in a supercell of 96 atoms that repeats every 9.3 Å, and the atoms were relaxed in the fixed cell. Each of two unlike sites was calculated."], "caution": "Some of these results are doubtful; see the notes after them.", "structure": {"cell": {"a": 5.114, "b": 3.044, "c": 3.881}, "sites": [["Co", "4c", 0.1771, 0.25, 0.1275], ["B", "4c", 0.0323, 0.25, 0.6251]], "relaxed_in": "r²SCAN", "starting_structure": "a measured one from the Crystallography Open Database"}, "values": {"replaces": "Co", "heat_of_solution_from_its_element_eV": 0.6, "chemical_potential_of_the_replaced_atom_for_that_heat_from_its_element_eV": -0.57, "heat_of_solution_at_saturation_eV": 0.6, "change_of_volume_Å3_per_solute_atom": 1.9}, "ground_state": {"method": "r²SCAN", "program": "dft", "energy_above_hull_meV_per_atom": 0, "magnetic_order": "none"}, "notes_on_the_results": {"notes": ["Its heat of solution on Co is 0.60 eV, counted from fcc Cu (space group Fm-3m). That is for the growth of the host that favours the solute most, with a chemical potential, counted from the element at 0 K, of −0.57 eV for Co, in equilibrium with elemental B. The heat would be 3.15 eV on B, in the growth that favours each. So those differences needn't be site preferences. The Cu prefers the site of Co to that of B by 3.12 eV where the host is grown poorest in Co, and the site of Co to that of B by 1.97 eV where it is poorest in B. None of the compounds of Cu that were calculated would form first in that growth, so the heat at saturation is the same. The higher the heat at saturation, the less dissolves.", "With the Cu on Co, relaxing moves the nearest atoms: 7 B by 0.07 Å outwards on average. The Cu ends 0.05 Å off the site, and as nearest neighbours has 7 B at 2.12 to 2.20 Å and 4 Co at 2.53 Å. By the cell's stress and the host's bulk modulus, each atom of Cu would swell the crystal by 1.9 Å³, or 25% of a mean atom's volume. The Cu has next to no moment.", "On B the Cu would change the volume by +8.6 Å³, and has 2 B at 1.97 Å and 7 Co at 2.18 to 2.28 Å.", "No site between the atoms was calculated. Each cell was relaxed again after the Cu had been pushed 0.3 Å off its place, so that no symmetry could hold it. That gained no more than 0.02 eV. A lower form may still have been missed. Zero-point motion and the entropy of vibrations are left out.", "Only the neutral solute was calculated. The host's bands only touch or overlap slightly, so the real crystal may have a gap, and a charged solute may then cost less.", "The remaining notes are on the crystal's structure and ground state.", "The ground state's bands, in r²SCAN, touch or overlap only slightly, and that functional can close a real gap."]}, "run_times": {"this_property": ["Choice of a supercell: 2 s on 16 vCPUs (AMD EPYC).", "r²SCAN single point (8 atoms, 2,304 k-points): 17 s on 4 vCPUs (AMD EPYC).", "r²SCAN single point, 2 runs (8 atoms, 2,304 k-points): 17 to 21 s each on 4 vCPUs (AMD EPYC).", "r²SCAN single point, 4 runs (96 atoms): from 1.9 min (3×3×3 k-mesh, spin-polarised) to 13 min (192 k-points, spin-polarised) on 16 vCPUs (AMD EPYC), summing to 24 min.", "r²SCAN relaxation in a fixed cell, 7 runs (96 atoms, 3×3×3 k-mesh): from 63 s (5 steps) to 8.1 min (spin-polarised, 5 steps) on 16 vCPUs (AMD EPYC), summing to 20 min.", "Together these used 12 vCPU-hours.", "Its runs, timed or not, include those on the perfect crystal, but not any shared ones behind its elements' energies and its competing phases."]}}